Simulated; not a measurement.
{"fragment": "Mo(HCl)(NH2)Cl", "formula": "MoH3NCl2", "face": "β-Mo₂N(001)", "about": "Part of a network of reactions for the thermal atomic layer deposition of Mo2N on itself. The slab was cut from the crystal at rev-vdW-DF2's lattice (a = 4.244, c = 7.987 Å), and is 10.3 Å thick, with its lowest 67% of atoms held and Mo and N outermost. In rev-vdW-DF2 it had the lowest surface energy of 12 endings with the film's own formula, of 8 low-index faces that aren't polar, each in its smallest cell. In rev-vdW-DF2's tests of this slab with Cl, CO and an adatom, a finer k-mesh than the energies' moved an energy of adsorption by up to 0.03 eV (1.3%), a wider cell (where the site was the same) by 0.01 eV (0.4%), and more held layers by 0.01 eV (0.6%), where the percentages are of those energies' mean size. In rev-vdW-DF2 3.5% of the bulk crystal's phonon modes are imaginary, down to 125i cm⁻¹, so it may distort, though this slab didn't. By that functional's static energies this ending would take up more N wherever the film is stable, so a lone fragment here binds to a face that would probably be partly covered. Vibrations are taken on a rigid slab, so by the reduced mass the stretch of a bond to one of its N, other than H's, can be a quarter or more too low. The film is taken to be this form of the crystal, though it may grow in another, or be amorphous.", "method": "Plane-wave PAW DFT. rev-vdW-DF2 made the structures and vibrations, from starts that learned potentials proposed, and r²SCAN+rVV10, optB88-vdW and RPBE are single points on those structures. optB88-vdW is close kin to rev-vdW-DF2, so their agreement shows little, and RPBE has no dispersion, so it binds large fragments too weakly. A star marks what is adsorbed. Each fragment is alone in its cell on a clean face, where a film that grows is crowded and rough. Energies are electronic, with no zero-point energy unless they say so. The slab is Mo72N36, with its lowest 72 atoms held, in a cell of 1.08 nm² by 27.5 Å, with a dipole correction. Its k-mesh is 2×2 shifted for structures and 3×3 shifted for energies, which are extrapolated from a Gaussian smearing of 0.2 eV. Each energy had a search for lower electronic states. rev-vdW-DF2's also tested for a magnet, and the other methods have spin only where it found one. Free molecules and solids were relaxed in rev-vdW-DF2 too, in cells and meshes of their own, and each method has one cutoff for them and the slab. Atoms count as bonded within 1.22 times the sum of their covalent radii plus 0.1 Å, and hollows of different stacking aren't told apart. Wavenumbers are with the slab held still, so by the reduced mass the stretch of a bond to one of its atoms is too low, by up to about half where that atom is much the lighter.", "search": "The learned potential PET-MAD relaxed 112 starts, which were made by docking it at random sites. It then tried 64 changes to the lowest. Another learned potential relaxed 144 more starts. DFT relaxed 4 of the proposed structures.", "known_errors": ["Against 9 binding energies of H, O and small molecules on Ru, Rh and Ir, derived from measurements, the mean absolute error was 0.33 eV (29% of the mean size) in rev-vdW-DF2, 0.49 (43%) in r²SCAN+rVV10, 0.33 (29%) in optB88-vdW and 0.29 (25%) in RPBE. In rev-vdW-DF2, all of them were too strong. RPBE's error is mostly that of NH₃ and two alkanes, which it binds too weakly or not at all. In rev-vdW-DF2, 7 differences between them of over 0.2 eV (0.61 on average) were 25% off, and 100% had the right sign. So rev-vdW-DF2 missed our pass mark (0.2 eV and 25%, with differences under 50% off and 85% right in sign). Trends between faces are barely tested. No measured case had a halogen, a precursor or a large ligand, or was on Mo or a compound.", "In all 26 whole reactions that were checked against tabulated enthalpies (of metal halides, carbonyls and RuO₄), all four methods put the way from the gaseous precursor to the film too far uphill, by a mean 1.6 to 1.9 eV a molecule (47% to 57% of the mean size). Their spread doesn't show this error, and how it's shared among the steps is unknown.", "A random 75 early fragments were searched again, about three times as hard and from another seed. In rev-vdW-DF2 that found a state over 0.1 eV lower (3% of a mean formation energy) in 6 of them, by at most 0.8 eV. The larger ones among them had had about 50 to 65 starts on PET-MAD, where later ones have 112."], "first_starts_that_became_something_else_on_PET-MAD": {"Mo(NH2)Cl2* + H*": 51, "Mo(NH2)Cl* + Cl* + H*": 24, "MoH(NH2)Cl2*": 13, "Mo(NH2)Cl* + HCl*": 5, "others": 6}, "formation_energy_eV": {"reaction": "Mo(solid) + 2 HCl(g) + NH3(g) → Mo(HCl)(NH2)Cl* + H2(g)", "rev-vdW-DF2": -2.54, "r²SCAN+rVV10": -2.81, "optB88-vdW": -2.76, "RPBE": -1.21, "range": "1.60 eV, 69% of their mean size (0.27 eV without RPBE)", "signs": "agree"}, "in_rev-vdW-DF2": {"bonded": "Mo to 4 Mo; Cl to 1 Mo; N to 1 Mo", "bonds_to_the_slab_Å": {"Mo1–Mo(s)": [2.28, 2.82, 2.84, 3.1], "Cl4–Mo(s)": [2.51], "N5–Mo(s)": [2.14]}, "own_bonds_Å": {"Mo1–Cl2": 2.66, "Cl2–H3": 1.31, "Mo1–Cl4": 2.44, "Mo1–N5": 2.11, "N5–H6": 1.03, "N5–H7": 1.03}, "bader_charge_e": -0.43, "bader_charges_e": {"Mo1": 0.66, "Cl2": -0.29, "H3": 0.31, "Cl4": -0.63, "N5": -1.18, "H6": 0.34, "H7": 0.35}, "work_function_eV": {"clean": 4.15, "with_it": 3.49}, "d_band_centre_of_the_bonded_atoms_when_clean_eV": -0.3, "largest_move_of_a_slab_atom_Å": 0.33, "wavenumbers_cm-1": "38 63 89 102 137 150 176 202 213 222 271 374 414 515 611 692 748 1479 2672 3312 3400", "poses_and_their_eV_above_it_on_the_structures_mesh": [["Mo to 4 Mo; Cl to 1 Mo; N to 1 Mo", 0.0], ["Mo to 4 Mo; Cl to 1 Mo; N to 1 Mo", 0.14]], "structure_Å": "Mo1 0.00 0.00 1.63; Cl2 -0.84 -0.92 3.98; H3 -1.79 -0.03 4.07; Cl4 -1.49 1.84 2.26; N5 1.65 -1.28 1.93; H6 1.49 -2.24 2.26; H7 2.44 -0.88 2.45; Mo(s) -1.08 -1.09 -0.05; Mo(s) 1.75 1.72 -0.27; Mo(s) -1.11 1.84 -0.23; Mo(s) 1.81 -1.13 -0.20"}, "doubts": ["Some of these results are doubtful; see the notes after them."], "notes_on_the_results": {"doubts": ["In DFT 1 of its 4 starts didn't stay whole, and the lowest of those became MoH(NH2)Cl2*, so this minimum may be a high and short-lived one, whose energy is no guide to how strongly the face binds it."]}, "run_times": ["a search for a fragment's poses with the learned potential PET-MAD (115 atoms): 735 s on 16 vCPUs (AMD EPYC).", "relaxations with a learned potential, and not DFT (115 atoms): 34 s on one shared H100.", "rev-vdW-DF2 relaxation of a slab, 5 runs (108 to 115 atoms): 56 to 800 s each on 16 vCPUs (AMD EPYC, Intel Xeon).", "rev-vdW-DF2 single point on a slab, with a search for lower electronic states, 3 runs (108 to 115 atoms): 31 to 1,487 s each on 16 vCPUs (AMD EPYC, Intel Xeon).", "r²SCAN+rVV10 single point on a slab, with a search for lower electronic states, 2 runs (108 to 115 atoms): 227 to 361 s each on 16 vCPUs (AMD EPYC, Intel Xeon).", "optB88-vdW single point on a slab, with a search for lower electronic states, 2 runs (108 to 115 atoms): 75 to 95 s each on 16 vCPUs (AMD EPYC, Intel Xeon).", "RPBE single point on a slab, with a search for lower electronic states, 2 runs (108 to 115 atoms): 91 to 122 s each on 16 vCPUs (AMD EPYC, Intel Xeon).", "rev-vdW-DF2 force constants of an adsorbate by finite differences in the DFT code, 2 runs (115 atoms): 680 to 1,477 s each on 16 vCPUs (Intel Xeon)."]}